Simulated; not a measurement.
{"formula": "Ba2InSbSe5", "space_group": "Cmc2_1", "property": "relaxed structure and ground state", "method": {"name": "SCAN", "program": "VASP 6.6.1", "in_general": "The crystal is relaxed with density functional theory in VASP, a plane-wave PAW code, using SCAN, a meta-GGA functional, with spin. DFT starts from a learned potential's guess (PET-MAD or PET-OMat) where that lies near the starting structure, and from the starting structure too where the guess goes far. A few collinear magnetic orders are tried wherever a moment survives, and the relaxation keeps the starting symmetry unless such an order lowers it. All this is at 0 K, for perfectly ordered crystals, without zero-point energy, spin–orbit coupling, a Hubbard U or long-range dispersion forces. VASP gives the energies, forces and stresses, and our own optimiser moves the atoms and the cell, with the stress corrected for the finite cutoff."}, "structure": {"cell": {"a": 4.317, "b": 19.183, "c": 13.241}, "sites": [["Ba", "4a", 0, 0.1133, 0], ["Ba", "4a", 0, 0.1293, 0.3777], ["In", "4a", 0, 0.4393, 0.241], ["Sb", "4a", 0, 0.2181, 0.6643], ["Se", "4a", 0, 0.0446, 0.6304], ["Se", "4a", 0, 0.2832, 0.0233], ["Se", "4a", 0, 0.3113, 0.3182], ["Se", "4a", 0, 0.3542, 0.6862], ["Se", "4a", 0, 0.4969, 0.9104]], "relaxed_in": "SCAN", "starting_structure": "a measured one from the Crystallography Open Database", "before_relaxation": {"space_group": "Cmc2_1", "cell": {"a": 4.305, "b": 18.968, "c": 13.034}, "sites": [["Ba", "4a", 0, 0.1133, 0], ["Ba", "4a", 0, 0.128, 0.3789], ["In", "4a", 0, 0.4389, 0.238], ["Sb", "4a", 0, 0.2205, 0.6642], ["Se", "4a", 0, 0.0442, 0.6281], ["Se", "4a", 0, 0.2834, 0.0225], ["Se", "4a", 0, 0.3099, 0.3173], ["Se", "4a", 0, 0.3561, 0.6868], ["Se", "4a", 0, 0.4982, 0.9101]]}}, "values": {"volume_Å3_per_atom": 30.46, "density_g_per_cm3": 5.49, "formation_energy_eV_per_atom": -1.349, "band_gap_eV": 1.08, "least_direct_gap_eV": 1.55, "magnetic_order": "none"}, "measured": ["Measured at 153 K: a = 4.305 Å, b = 18.968 Å and c = 13.034 Å (Hao et al., Journal of Solid State Chemistry, 2012; COD 1562734). The relaxed volume is 3.0% larger. In the measured cell, the relaxed fractional coordinates put every atom within 0.05 Å of its measured place."], "notes_on_the_results": {"notes": ["Relaxed Ba₂InSbSe₅: space group Cmc2_1, 18 atoms in the primitive cell, 30.46 Å³ per atom, 5.49 g/cm³", "Neighbours: Ba1 and Ba2 have 8 Se at 3.27 to 3.72 Å. In has 4 Se (1 at 2.56, 2 at 2.63 and 1 at 2.66 Å) [InSe₄ tetrahedron, angles 96 to 116°]. Sb has 6 Se at 2.63 to 3.36 Å. Se1 has 2 In at 2.63 Å (111° apart), 1 Sb at 3.36 Å and 2 Ba at 3.49 and 3.72 Å. Se2 has 2 Sb at 2.85 Å (98° apart) and 3 Ba (1 at 3.27 and 2 at 3.35 Å). Se3 has 1 In at 2.66 Å, 2 Sb at 3.02 Å and 3 Ba (2 at 3.54 and 1 at 3.58 Å). Se4 has 1 Sb at 2.63 Å and 4 Ba at 3.34 Å. Se5 has 1 In at 2.56 Å and 4 Ba (2 at 3.27 and 2 at 3.32 Å). The shortest In–Sb distance is 3.85 Å.", "Formation energy: −1.349 eV per atom, from bcc Ba (space group Im-3m), tetragonal In (space group I4/mmm), rhombohedral Sb (space group R-3m) and trigonal Se (space group P3_121).", "Magnetism: no moments survive from a start with parallel spins.", "Band gap (SCAN): 1.08 eV, indirect, from a point near k = (0.27, 0.95, 0.01) to Γ. The least direct gap is 1.55 eV, at Γ. Here k is in the reciprocal axes of the conventional cell."]}, "run_times": {"this_calculation": ["VASP, SCAN single point (18 atoms, 10 k-points, spin-polarised, light settings): 17 min on 4 vCPUs (Intel Xeon).", "VASP, SCAN single point (18 atoms, 40 k-points): 6.1 min on 16 vCPUs (AMD EPYC).", "The learned potential PET-OMat, finite-difference Hessian to precondition DFT's relaxation (18 atoms): 11 s on 4 vCPUs (AMD EPYC).", "VASP, SCAN relaxation (18 atoms, 10 k-points, 3 steps): 9.3 min on 16 vCPUs (AMD EPYC).", "VASP, SCAN single point with band energies (18 atoms, 20 k-points, bands at 86 k-points): 14 min on 16 vCPUs (AMD EPYC).", "Together these used 9.0 vCPU-hours."]}}